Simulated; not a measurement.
{"formula": "K2MgGeTe4", "space_group": "I-42m", "property": "electric field gradients and quadrupole couplings", "method": {"name": "r²SCAN+rVV10", "program": "dft", "known_error": "In our tests on 74 crystals, 83 quadrupole couplings of various elements lay typically 10% from the measured ones, and within 25% four times in five, though small ones can be far off."}, "notes": ["The gradients are for atoms at rest. Vzz is the tensor's principal value of largest size. A coupling is the size of eQVzz/h, for the isotope's tabulated quadrupole moment Q (Stone, IAEA, INDC(NDS)-0833, 2021).", "Spin–orbit coupling is left out, which can move the gradients at and beside Te. In our tests it moved some heavy elements' by next to nothing, and Bi's in Bi₂Se₃ by over half.", "The remaining notes are on the crystal's structure and ground state.", "Without spin–orbit coupling, a narrow gap in r²SCAN+rVV10 of a compound of Sb, Te, Hg or Tl can be too wide as well as too narrow.", "With spin–orbit coupling a gap in r²SCAN+rVV10 is usually too narrow, so it needn't be nearer the real one than the gap without."], "structure": {"cell": {"a": 8.544, "c": 7.133}, "sites": [["K", "4c", 0, 0.5, 0], ["Mg", "2a", 0, 0, 0], ["Ge", "2b", 0, 0, 0.5], ["Te", "8i", 0.1695, 0.1695, 0.2725]], "relaxed_in": "r²SCAN+rVV10", "starting_structure": "a calculated one, made by putting other elements into a structure from the Materials Project or the Crystallography Open Database and relaxing it with the learned potential PET-OMat"}, "values": {"sites": {"K": {"Vzz_1e21_V_per_m2": 1.73, "asymmetry": 0.42, "isotope": "39K", "quadrupole_coupling_size_MHz": 2.52, "highest_NQR_line_MHz": 1.3}, "Mg": {"Vzz_1e21_V_per_m2": -0.63, "asymmetry": 0.0, "Vzz_axis": "along c", "isotope": "25Mg", "quadrupole_coupling_size_MHz": 3.01, "highest_NQR_line_MHz": 0.904}, "Ge": {"Vzz_1e21_V_per_m2": -0.26, "asymmetry": 0.0, "isotope": "73Ge", "quadrupole_coupling_size_MHz": 1.26, "highest_NQR_line_MHz": 0.209}, "Te": {"Vzz_1e21_V_per_m2": 54.3, "asymmetry": 0.28}}}, "ground_state": {"method": "r²SCAN+rVV10", "program": "dft", "energy_above_hull_meV_per_atom": 0, "magnetic_order": "none"}, "run_times": {"this_property": ["r²SCAN+rVV10 single point with electric field gradients (8 atoms, 144 k-points): 37 s on 4 vCPUs (Intel Xeon)."]}}